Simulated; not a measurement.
{"property": "adsorption energy", "adsorbate": "MoCl5", "adsorbate_name": "molybdenum pentachloride", "adsorbate_formula": "Cl5Mo", "surface": "bare Ti(0001)", "series": ["Adsorption of compounds of Mo on bare Ti(0001), changing the ligands", "Adsorption of the compounds MCl5 on bare Ti(0001), changing the central atom M", "Adsorption of MoCl5 on the close-packed faces of bare metals, changing the metal"], "definition": "The energy of the slab with one adsorbate, less those of the relaxed clean slab and the free adsorbate, so that a negative one means binding. It has no zero-point, thermal or spin–orbit term.", "method": "Plane-wave PAW DFT, with a dipole correction and Gaussian smearing of 0.2 eV, extrapolated to none. r²SCAN+rVV10 relaxed the slabs at a cutoff of 570 eV with a shifted 2×2 mesh, and their energies are single points with a Γ-centred 3×3 mesh. rev-vdW-DF2 and vdW-DF2 each relaxed the lowest structure and its references again, with no search of its own (so a looser form may be lower in it) and with the slab scaled to its own lattice, at 510 eV (570 for vdW-DF2). The free adsorbate is in a box, at Γ with 0.01 eV of smearing. The DFT code's cutoffs are the middle of a smooth edge, and its single points have its search for lower electronic states. Its runs with the adsorbate are spin-polarised, with a free moment.", "slab": "The slab was cut from the bulk crystal, with 4 atomic layers. The lowest 2 are held at the bulk's places. Its cell has 64 Ti, and one adsorbate on one side, which is 0.84 per nm².", "search": "The learned potential PET-MAD with D3, the learned potential PET-OMat with D3 and another learned potential proposed poses from 288 starts and 96 further moves. DFT took a few steps in 21 trials, and went on to relax 5. The search was for the whole molecule, and didn't look for its reactions, whose products may lie much lower. Starts were put in contact, so a barrier may lie between the gas and a structure here.", "known_errors": "Against 16 measured energies of NH₃ and small organic molecules on Cu, Ag, Au and Pt, r²SCAN+rVV10 failed our check. It missed them by 0.22 eV on average (31% of their mean), always binding too strongly, and changes between like cases by 0.22 eV (42%). The other methods' errors in the energies were 11% in rev-vdW-DF2, 34% in vdW-DF2 and 55% in RPBE (4 cases). None of those adsorbates had Cl or Mo. Against the RPA on its own structures, on Cu, Ru, Mo and TiN, r²SCAN+rVV10 bound molecules more strongly by 0.42 eV on average (44%, in 38 cases), and atoms and radicals by 0.45 eV (12%, in 17). rev-vdW-DF2 did so by 21% and 13%. In 70 random cases, two searches that were at least as thorough as this one differed by over 0.05 eV in five (by up to 1.2 eV, or about 50%), and in a sixth only one of them found a minimum with the molecule whole. So a lower structure is missed in a few per cent or more. In 25 cases, 1.3 to 2 times the area moved the energy by 0.02 eV on average (1%), and 0.19 at most. On ten metallic faces two more held layers moved CO's and O's energies by 0.06 eV on average (2%), and by 0.13 at most.", "notes": ["This slab's lowest state is magnetic in r²SCAN+rVV10, and more weakly so in RPBE, which wasn't checked against a measurement.", "That magnetism lowers the clean slab by 3.4 eV in r²SCAN+rVV10, which is probably much exaggerated."], "doubts": ["Some of these results are doubtful; see the notes after them."], "adsorption_energy_eV": {"r²SCAN+rVV10": -8.86, "rev-vdW-DF2": -8.9, "vdW-DF2": -7.42}, "agreement": "The 3 functionals agree on the sign. They span 1.48 eV, or 17% of r²SCAN+rVV10's value.", "lower_product_from_another_start": {"about": "So in r²SCAN+rVV10 the whole adsorbate is at best metastable. The barrier to this wasn't calculated and may be high, and other products may lie lower.", "binding": "It is split into Cl2Mo (bonded to the surface's Ti) and 3 × Cl (bonded to the surface's Ti). Within the adsorbate 3 Mo–Cl bonds opened.", "energy_from_the_same_zero_eV": {"r²SCAN+rVV10": -11.73, "rev-vdW-DF2": -11.88, "vdW-DF2": -10.41}}, "log10_of_the_desorption_rate_per_s": {"about": "Only an estimate, which takes the binding energy for the barrier. Its prefactor of 1e16 per second is assumed, and could be off by two or three powers of ten. Each 0.1 eV of error in the energy is about another, and r²SCAN+rVV10 mostly binds too strongly, so the true rate is probably higher, and may lie outside the range. A reaction may come first.", "150 °C": {"r²SCAN+rVV10": -90, "range_over_the_functionals": [-90, -72]}, "300 °C": {"r²SCAN+rVV10": -62, "range_over_the_functionals": [-62, -49]}}, "in_r²SCAN+rVV10": {"geometry": {"about": "A bond here is a distance within 0.4 Å of the sum of two covalent radii, or 0.3 Å with H.", "binding": "Its Mo is bonded to 4 Ti of the surface; 4 of its Cl are each bonded to 3 Ti of the surface.", "bonds_to_the_surface": {"adsorbate Mo (which had bonds to 5 Cl) to surface Ti": {"ang": [2.55, 2.55, 2.99, 3.01], "bond_index_ICOBI": [0.83, 0.82, 0.34, 0.32]}, "adsorbate Cl (which had bonds to 1 Mo) to surface Ti": {"ang": [2.48, 2.49, 2.5, 2.5, 2.54, 2.55, 2.56, 2.56, 2.62, 2.63, 2.65, 2.66], "bond_index_ICOBI": [0.3, 0.3, 0.29, 0.29, 0.25, 0.25, 0.25, 0.25, 0.19, 0.19, 0.18, 0.18]}}, "height_of_its_lowest_Cl_over_the_outermost_Ti_ang": 1.97, "its_most_changed_bonds_free_and_adsorbed_ang": {"Mo–Cl": [[2.235, 2.488], [2.222, 2.471], [2.307, 2.489], [2.235, 2.401]]}, "largest_move_in_the_slab_but_for_H_ang": {"Ti": 0.27}, "shortest_distance_to_its_periodic_images_ang": 7.01}, "parts_of_the_energy_eV": {"straining_the_slab": 0.39, "straining_the_adsorbate": 2.09, "joining_the_two_in_those_shapes": -11.34}, "rVV10's_term_within_the_whole_eV": -0.74, "bader_charges_e": {"warning": "Some basins in these runs were ill defined or lay off the nuclei, so these charges are less sure than usual.", "net_on_the_adsorbate's_atoms": -3.11, "at_its_closest_bonds_before_and_after": {"adsorbate Mo (which had bonds to 5 Cl)": [2.08, 0.53], "adsorbate Cl (which had bonds to 1 Mo)": [-0.39, -0.75], "surface Ti": [-0.14, 0.61]}}, "dipole_of_the_free_adsorbate_debye": 0.6, "work_function_clean_and_covered_eV": [4.06, 5.04], "d_band_centre_of_the_clean_site_from_the_fermi_level_eV": {"Ti": 1.1}, "moments_muB": {"free_adsorbate": 1.0, "clean_slab": 0.57, "slab_with_the_adsorbate": 6.95, "of_which_on_the_adsorbate_by_hirshfeld": 0.16, "sum_of_the_slab's_atoms'_sizes_clean_and_covered": [64.8, 55.2]}, "vibrations": {"about": "Harmonic and unscaled. The slab is fixed but for atoms bonded to the adsorbate (unless 6.5 or more times as heavy as their partner), so some modes are partly the slab's. The zero-point change is with all of it fixed. The adsorbed list has only modes with over 12% of their kinetic energy on the adsorbate, so it may lack the Mo–Ti stretching against the surface, in which mostly the slab's lighter atom moves. Modes against the surface are rough, and those under 100 cm⁻¹ aren't listed.", "free_per_cm": [442, 415, 394, 383, 321, 184, 177, 175, 147, 123], "adsorbed_per_cm": [335, 290, 284, 281, 280, 276, 274, 267, 255, 252, 240, 231, 220, 217, 211, 204, 203, 195, 186, 176, 174, 166, 158, 156, 155, 146, 144, 143, 135, 123, 118, 109], "change_of_zero_point_energy_on_adsorption_eV": 0.02}, "structure": {"about": "In Å, from the slab's nearest atom, with z along the outward normal.", "cell_ang": [[11.71, 0.0, 0.0], [-5.855, 10.141, 0.0], [0.0, 0.0, 28.0]], "adsorbate": ["Mo 0.69 3.89 2.03", "Cl 0.71 3.90 4.43", "Cl 3.09 3.29 1.98", "Cl -1.72 4.51 1.99", "Cl 1.36 6.27 1.98", "Cl 0.03 1.50 1.98"], "nearest_atoms_of_the_slab": ["Ti 0.00 0.00 0.00", "Ti -3.03 5.25 0.00", "Ti 1.46 7.75 -0.03", "Ti 4.42 2.63 -0.02", "Ti -1.42 2.68 0.25", "Ti -0.13 5.25 0.03", "Ti 1.46 2.51 0.03", "Ti 2.72 5.07 0.17", "Ti -4.38 2.63 -0.04", "Ti -2.94 0.13 -0.04", "Ti -1.52 7.83 -0.04", "Ti 2.99 0.01 -0.04", "Ti 5.82 5.15 -0.03", "Ti 4.34 7.71 -0.03"]}}, "as_the_other_functionals_relaxed_it": {"rev-vdW-DF2": {"lattice_longer_by_percent": -0.4, "bond_from_its_Mo_to_Ti_ang": 2.55}, "vdW-DF2": {"lattice_longer_by_percent": 1.6, "bond_from_its_Mo_to_Ti_ang": 2.61}}, "orbital_levels_from_the_vacuum_eV": {"about": "An empty level within 1.2 eV of the vacuum is left out.", "r²SCAN+rVV10": {"free_adsorbate": {"highest_filled": -6.44, "lowest_empty": -5.95}}}, "notes_on_the_results": {"doubts": ["In rev-vdW-DF2, the DFT code gave the warning unconfirmed_state for the slab with the adsorbate.", "In rev-vdW-DF2, the DFT code gave the warning unconfirmed_state for the clean slab."]}, "runs_below": "They are those on the slab with its adsorbate, and any that ran out of memory. The references' had like inputs, and are left out with their warnings. The first steps were stopped after six on purpose, which the DFT code can call a failure.", "run_times": ["relaxations with a learned potential, and not DFT (70 atoms): 26 s on one shared H100.", "search for poses with the learned potential PET-MAD-S 1.6.0 and D3 (70 atoms): 553 s on 16 vCPUs (Intel Xeon).", "search for poses with the learned potential PET-OMat-S 1.0.0 and D3 (70 atoms): 487 s on 16 vCPUs (AMD EPYC).", "run in the DFT code that needed more memory, 11 runs: 201 to 710 s each on 8 vCPUs (AMD EPYC, Intel Xeon).", "r²SCAN+rVV10 first steps from several poses in the DFT code, 6 runs (70 atoms): 925 to 2,038 s each on 16 vCPUs (AMD EPYC, Intel Xeon).", "r²SCAN+rVV10 relaxation, 2 runs (70 atoms): 351 to 749 s each on 16 vCPUs (Intel Xeon).", "r²SCAN+rVV10 forces at displaced structures, for vibrations, in the DFT code (70 atoms): 8,572 s on 16 vCPUs (AMD EPYC).", "run in the DFT code that needed more memory: 718 s on 16 vCPUs (AMD EPYC).", "r²SCAN+rVV10 single point (70 atoms): 1,049 s on 32 vCPUs (Intel Xeon).", "r²SCAN+rVV10 single point (70 atoms): 953 s on 16 vCPUs (AMD EPYC).", "rev-vdW-DF2 relaxation, 2 runs (70 atoms): 657 to 829 s each on 8 vCPUs (Intel Xeon).", "rev-vdW-DF2 single point, 2 runs (70 atoms): 904 to 1,513 s each on 16 vCPUs (AMD EPYC, Intel Xeon).", "vdW-DF2 relaxation, 2 runs (70 atoms): 746 to 991 s each on 16 vCPUs (Intel Xeon).", "vdW-DF2 single point, 2 runs (70 atoms): 710 to 894 s each on 16 vCPUs (Intel Xeon)."]}